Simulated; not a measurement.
{"formula": "Mg5Cu", "space_group": "P4/mmm", "property": "relaxed structure and formation energy", "method": {"name": "r²SCAN", "program": "dft", "known_error": "On alloys and other crystals with few anions or none in our tests, it missed measured formation enthalpies by 0.05 eV per atom and volumes by 1.5% on average. Its competing phases and elements may have used any of our builds. Put on one zero, their energies agreed within 0.13 meV per atom in nine of ten, but about one magnetic run in fifty ended in another state."}, "notes": ["A learned potential took the relaxation's first steps, and DFT finished it. No distortion of lower symmetry was looked for, except any that an order of spins or orbitals brings, so the crystal may be unstable against one.", "The hull is built from a list of measured and predicted phases of these elements, in the same method. Most of those were relaxed by a learned potential and then loosely by DFT, which in a few left the potential's cell as it was.", "In our tests the cohesive energies of 22 transition metals missed by 0.4 eV per atom on average, and a compound carries its elements' errors in proportion.", "The states at the Fermi level are averaged over about 0.1 eV.", "A label such as Mg1 counts that element's sites, in the structure's order.", "The formation energy is relative to hcp Mg and fcc Cu."], "values": {"formation_energy_eV_per_atom": -0.009, "energy_above_hull_meV_per_atom": 39, "cohesive_energy_eV_per_atom": 2.08, "band_gap_eV": 0.0, "states_at_fermi_level_per_eV_per_atom": 0.36, "unenhanced_sommerfeld_coefficient_mJ_per_K2_per_mol_of_atoms": 0.85, "density_g_per_cm3": 2.55, "volume_Å3_per_atom": 20.08, "magnetic_order": "none", "dimensions_of_bonding": 3, "is_polar": false, "nearest_neighbours_Å": {"Mg–Cu": 2.71, "Mg–Mg": 3.01}, "neighbours": {"Mg1": "12 Mg (8 at 3.15 and 4 at 3.19 Å) [cuboctahedron]", "Mg2": "4 Cu at 2.71 Å and 9 Mg (1 at 3.01, 4 at 3.16 and 4 at 3.19 Å)", "Mg3": "12 Mg (4 at 3.15, 4 at 3.16 and 4 at 3.19 Å) [cuboctahedron]", "Cu": "8 Mg at 2.71 Å [cube]"}, "shortest_distances_of_other_pairs_Å": {"Cu–Cu": 3.19}, "lowest_mixture_of_other_formulas": [{"formula": "Mg2Cu", "space_group": "Fddd", "share_of_atoms": 0.5, "formation_energy_eV_per_atom": -0.095, "structure_is_from": "the Materials Project"}, {"formula": "Mg", "share_of_atoms": 0.5}], "energy_above_that_mixture_meV_per_atom": 39}, "structure": {"cell": {"a": 3.189, "c": 11.851}, "sites": [["Mg", "1a", 0, 0, 0], ["Mg", "2g", 0, 0, 0.3731], ["Mg", "2h", 0.5, 0.5, 0.1861], ["Cu", "1d", 0.5, 0.5, 0.5]], "relaxed_in": "r²SCAN", "before_relaxation": {"source": "a calculated one from the Alexandria database", "space_group": "P4/mmm", "cell": {"a": 3.167, "c": 12.278}, "sites": [["Mg", "1a", 0, 0, 0], ["Mg", "2g", 0, 0, 0.3726], ["Mg", "2h", 0.5, 0.5, 0.1859], ["Cu", "1d", 0.5, 0.5, 0.5]]}}, "notes_on_the_results": {"notes": ["Learned potentials relaxed some other structures of this formula and put them higher, and DFT didn't calculate them, so one may still be lower. The nearest are in space groups P-62m and Amm2, and are estimated to lie about 50 and 55 meV per atom higher.", "The relaxed crystal is itself among the listed phases, one from Alexandria.", "No moments survive from a start with parallel spins."]}, "run_times": {"relaxation_and_ground_state": ["The learned potential PET-MAD, first guess at the structure, which DFT may not use (6 atoms): 16 s on 4 vCPUs (Intel Xeon).", "r²SCAN single point, 4 runs (6 atoms): from 5 s (256 k-points, light settings) to 10 s (72 k-points, spin-polarised) on 4 vCPUs (AMD EPYC), summing to 32 s.", "r²SCAN relaxation (6 atoms, 288 k-points, 9 steps): 14 s on 4 vCPUs (AMD EPYC).", "r²SCAN relaxation (6 atoms, 726 k-points, 7 steps): 11 s on 16 vCPUs (AMD EPYC).", "r²SCAN single point with band energies (6 atoms, 392 k-points, bands at 198 k-points): 11 s on 4 vCPUs (AMD EPYC).", "Together these used 7.8 vCPU-minutes."]}}